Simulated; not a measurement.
{"formula": "Ag2AuAlF6", "space_group": "C2/m", "property": "Seebeck coefficient against doping and temperature", "of": {"carriers": "electrons"}, "method": {"name": "Boltzmann equation at a constant relaxation time, on r²SCAN's bands with spin–orbit coupling", "program": "The DFT code and BoltzTraP2 26.3.1", "known_error": "In our only tests with gaps over 1 eV in r²SCAN, on three oxides and TiCoSb, whose gaps reach 2.2 eV, it fell short of all 14 measured coefficients, typically by a third."}, "notes": ["BoltzTraP2 interpolated the bands from 361 k-points that symmetry leaves distinct, and misses further points near the edges by about 1 meV.", "Each mass is that of one parabolic band with as many electrons and the same conductivity or Seebeck coefficient.", "The values without an axis are for grains of all orientations side by side. In so low a symmetry the axes are the conductivity's principal ones, which are found anew at each doping and temperature.", "While one sign of carrier conducts, the coefficient depends on how the relaxation time changes with energy, and not on its length. The second set of values has scattering in proportion to the density of states, which in doped crystals missed measurements by more, nearly always falling short, and sometimes had the wrong sign.", "The highest power factor is sought among the dopings of 10¹⁷ to 10²¹ per cm³ that give the coefficient the carriers' own sign, and leave the Fermi level within 0.5 eV of the gap.", "Doping only moves the Fermi level in the static crystal's bands, which is crude at 10²¹ per cm³. Phonon drag and polarons are left out, and whether the crystal can be so doped or so heated isn't calculated.", "The remaining notes are on the crystal's structure and ground state.", "r²SCAN puts Cu's and Ag's filled d levels too high, so such a compound's gap is typically 1 to 2 eV too narrow, and can close."], "caution": "Some of these results are doubtful; see the notes after them.", "structure": {"cell": {"a": 6.937, "b": 8.334, "c": 5.043, "beta": 111.84}, "sites": [["Ag", "4g", 0, 0.1757, 0], ["Au", "2c", 0, 0, 0.5], ["Al", "2d", 0, 0.5, 0.5], ["F", "4i", 0.3141, 0, 0.6873], ["F", "8j", 0.149, 0.3477, 0.7383]], "relaxed_in": "r²SCAN", "starting_structure": "a calculated one from the Alexandria database"}, "values": {"net_doping_per_cm3": [1e+18, 1e+19, 1e+20, 1e+21], "seebeck_coefficient_microvolt_per_K": {"300 K": [-536, -340, -158, -46], "600 K": [-631, -434, -242, -88], "900 K": [-686, -488, -293, -120]}, "seebeck_coefficient_with_scattering_by_density_of_states_microvolt_per_K": {"300 K": [-481, -287, -115, -25], "600 K": [-575, -377, -189, -51], "900 K": [-629, -431, -237, -75]}, "seebeck_coefficient_by_axis_microvolt_per_K": {"best conducting": {"300 K": [-537, -341, -159, -45], "600 K": [-632, -434, -242, -85], "900 K": [-684, -486, -291, -116]}, "second": {"300 K": [-539, -342, -161, -48], "600 K": [-636, -438, -246, -91], "900 K": [-691, -493, -298, -124]}, "third": {"300 K": [-525, -328, -146, -49], "600 K": [-619, -421, -231, -97], "900 K": [-684, -486, -293, -136]}}, "conductivity_over_relaxation_time_1e18_per_ohm_m_s": {"300 K": [0.025, 0.25, 2.5, 22], "600 K": [0.024, 0.24, 2.4, 22], "900 K": [0.023, 0.23, 2.2, 21]}, "conductivity_over_relaxation_time_by_axis_1e18_per_ohm_m_s": {"best conducting": {"300 K": [0.049, 0.49, 4.8, 43], "600 K": [0.047, 0.47, 4.6, 42], "900 K": [0.044, 0.44, 4.4, 40]}, "second": {"300 K": [0.018, 0.18, 1.8, 17], "600 K": [0.017, 0.17, 1.7, 16], "900 K": [0.017, 0.17, 1.7, 16]}, "third": {"300 K": [0.009, 0.089, 0.83, 6.0], "600 K": [0.0077, 0.077, 0.74, 6.2], "900 K": [0.007, 0.07, 0.69, 6.3]}}, "undoped_seebeck_coefficient_microvolt_per_K": {"900 K": -743}, "undoped_seebeck_coefficient_with_scattering_by_density_of_states_microvolt_per_K": {"900 K": -991}, "undoped_seebeck_coefficient_by_axis_microvolt_per_K": {"best conducting": {"900 K": -931}, "second": {"900 K": -748}, "third": {"900 K": -44}}, "undoped_conductivity_over_relaxation_time_1e18_per_ohm_m_s": {"900 K": 0.00026}, "undoped_conductivity_over_relaxation_time_by_axis_1e18_per_ohm_m_s": {"best conducting": {"900 K": 0.00045}, "second": {"900 K": 0.00019}, "third": {"900 K": 0.00012}}, "undoped_carriers_of_each_sign_per_cm3": {"900 K": 9600000000000000.0}, "fermi_level_above_the_conduction_band_bottom_eV": {"300 K": [-0.09, -0.03, 0.04, 0.23], "600 K": [-0.25, -0.13, 0.0, 0.22], "900 K": [-0.42, -0.24, -0.06, 0.2]}, "conductivity_mass_in_electron_masses": {"300 K": [1.1, 1.1, 1.1, 1.3], "600 K": [1.2, 1.2, 1.2, 1.3], "900 K": [1.2, 1.2, 1.3, 1.4]}, "seebeck_mass_in_electron_masses": {"300 K": [1.4, 1.4, 1.4, 1.6], "600 K": [1.5, 1.5, 1.5, 1.5], "900 K": [1.5, 1.5, 1.5, 1.5]}, "highest_power_factor_over_relaxation_time_1e10_W_per_m_K2_s": {"300 K": 6.3, "600 K": 18, "900 K": 31}, "doping_at_that_power_factor_per_cm3": {"300 K": 2e+20, "600 K": 5e+20, "900 K": 7e+20}, "seebeck_coefficient_at_that_power_factor_microvolt_per_K": {"300 K": -126, "600 K": -131, "900 K": -146}, "gap_of_these_bands_eV": 1.78}, "ground_state": {"method": "r²SCAN", "program": "dft", "energy_above_hull_meV_per_atom": 47, "magnetic_order": "none"}, "notes_on_the_results": {"notes": ["The bands have a gap of 1.78 eV, against a gap of 1.80 eV without spin–orbit coupling.", "Within 0.3 eV of their bottom, the conduction bands have minima at Γ (one valley).", "The undoped values hang on the gap, and the coefficient above all on the assumption that electrons and holes have the same relaxation time. At 900 K they hold only for a perfect crystal, since a real one's defects can outnumber so few carriers. At 900 K the coefficient can be tens of μV/K off, since the sums count no state over 18 kT from the Fermi level. At 300 and 600 K the gap is too wide for the sums to give them."]}, "run_times": {"this_property": ["r²SCAN+SOC single point with band energies, 3 runs (10 atoms, 80 k-points): from 7 s (bands at 89 k-points) to 16 s (bands at 290 k-points) on 16 vCPUs, summing to 34 s.", "BoltzTraP2, band interpolation and Boltzmann transport (10 atoms, 7 bands, 361 irreducible k-points): 8 s on 4 vCPUs (AMD EPYC).", "BoltzTraP2, band interpolation and search for valleys (10 atoms, 7 bands, 361 irreducible k-points): 4 s on 4 vCPUs (AMD EPYC).", "Together these used 9.9 vCPU-minutes."]}}